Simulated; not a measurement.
{"formula": "Ag3AuIn2", "space_group": "Cmmm", "property": "optical response and colour of a metal", "method": {"name": "r²SCAN", "program": "dft", "known_error": "In our tests on 21 metals, its reflectance near 633 nm missed the measured one by 4 percentage points in the median, but by 19 to 28 in copper, TiN and AuAl₂, and in an earlier test by 38 in VN."}, "notes": ["The spectrum is that of independent particles, without local fields or spin–orbit coupling. The free electrons' damping isn't calculated, but taken as 0.1 eV. The transitions between bands are smeared by 0.1 eV, and their lifetimes, which would smooth peaks and dips, are left out.", "A reflectance is a flat surface's at normal incidence, and the colour is that of its mirror reflection in daylight. They and ε are means over polarisations. The film is free-standing and has that mean ε, and the sunlight is AM1.5G. The sphere is far smaller than the wavelength, and a value for a range is a mean over photon energy.", "r²SCAN puts the filled d bands of Ag too high, so any transitions from them begin too low, in a true metal by some tenths of an eV.", "The lowest plasmon is taken as the first energy at which ε₁ rises through zero with an ε₂ under 2, or under 5 if that zero is sharp. The strongest peak of energy loss can lie far higher. Over 8 eV ε₁ often grazes zero, so the plasmon can be many eV wide, and another zero could have counted. Its energy hasn't been tested against measurement."], "values": {"unscreened_plasma_energy_of_free_electrons_eV": 8.36, "least_unscreened_plasma_energy_over_polarisations_eV": 8.06, "polarisation_of_plasmon_and_onset": "none, as they are those of the mean ε", "lowest_plasmon_eV": 9.16, "interband_onset_eV": null, "reflectance_percent": {"450 nm": 77, "550 nm": 81, "633 nm": 83, "650 nm": 83}, "permittivity_at_633_nm": {"ε1": -23, "ε2": 13}, "interband_ε2": {"0.5 eV": 40, "0.75 eV": 36, "1 eV": 32, "1.25 eV": 25, "1.5 eV": 20, "2 eV": 11, "3 eV": 4.8, "5 eV": 3.3}, "plasmonic_quality_−ε1/ε2_at_633_nm": 1.9, "colour_CIELAB": {"L*": 92, "a*": -1, "b*": 3, "C*": 3}, "sunlight_absorbed_by_an_opaque_piece_percent": 17, "daylight_through_a_10_nm_film_percent": 27, "width_of_hyperbolic_range_eV": 0.0, "absorption_of_a_small_sphere_in_water_um2_per_um3": {"400 to 700 nm": 14, "700 to 1350 nm": 2.0}, "mean_interband_ε2_from_800_to_2500_nm": 30}, "structure": {"cell": {"a": 4.166, "b": 12.746, "c": 4.292}, "sites": [["Ag", "2a", 0, 0, 0], ["Ag", "4i", 0, 0.3327, 0], ["Au", "2c", 0.5, 0, 0.5], ["In", "4j", 0, 0.1582, 0.5]], "relaxed_in": "r²SCAN", "starting_structure": "a calculated one from the Alexandria database"}, "ground_state": {"method": "r²SCAN", "program": "dft", "energy_above_hull_meV_per_atom": 82, "magnetic_order": "none"}, "notes_on_the_results": {"notes": ["The free electrons' plasma energy is 8.36 eV (8.7 along a, 8.3 along b and 8.1 along c). With the transitions between bands, the lowest plasmon lies at 9.16 eV, where the mean ε₁ rises through zero and ε₂, with the free electrons' part, is 1.8.", "The mean ε₂ of the transitions between bands is already over 1 at 0.3 eV, the lowest energy that is looked at, so no onset is given. A clear window, in which it stays under 1 just above the plasmon, is looked for only where the plasmon lies under 5 eV.", "At 633 nm, depending on the polarisation, it reflects 86% along a, 83% along b and 81% along c, a contrast of 5 points.", "The absorption of a small sphere of it in water has no strong, clear peak between 0.5 and 5 eV, but rises to 121 μm² per μm³ by 5 eV. The sphere's plasmon needs ε₁ near −3.5 and a small ε₂."]}, "run_times": {"this_property": ["r²SCAN single point with independent-particle optics (6 atoms, 540 k-points, 270-point k-mesh for the optics, 87 bands, k·p interpolation between the k-points): 76 s on 4 vCPUs (AMD EPYC)."]}}